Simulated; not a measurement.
{"formula": "CaAg2InCl8", "space_group": "P2/m", "property": "effective masses", "method": {"name": "r²SCAN+rVV10 without spin–orbit coupling or phonons, as the bare bands' conductivity masses, averaged over each edge's carriers at 300 K", "program": "The DFT code and BoltzTraP2 26.3.1"}, "notes": ["A carrier's mass is the harmonic mean over directions.", "The distance to the next band is the least at one k-point, among the states within 0.1 eV of the edge.", "Spin–orbit coupling on its heavy atoms can change the masses markedly.", "The moments are held in their order, which a real crystal may have lost at 300 K. Another order, even of nearly the same energy, can halve or double a heavy mass.", "Values are capped at 50 mₑ. A heavier mass is only rough, and the interpolation's noise can make it far too light.", "The remaining notes are on the crystal's structure and ground state.", "r²SCAN+rVV10 can choose the wrong magnetic order, or give one to a crystal that really has none."], "caution": "Some of these results are doubtful; see the notes after them.", "values": {"electron_mass_mₑ": 5.7, "electron_masses_by_direction_mₑ": {"along b": 2.0, "at 20° from the normal to the bc plane": 39, "at 20° from c": "over 50"}, "electron_density_of_states_mass_mₑ": 9.5, "effective_density_of_conduction_states_at_300_K_per_cm3": 7.3e+20, "distance_to_the_next_conduction_band_of_its_spin_eV": 2.34, "hole_mass_mₑ": 4.9, "hole_masses_by_direction_mₑ": {"along b": 2.5, "at 5° from [101]": 5.2, "at 2° from [10−1]": "over 50"}, "hole_density_of_states_mass_mₑ": 9.7, "effective_density_of_valence_states_at_300_K_per_cm3": 7.6e+20, "distance_to_the_next_valence_band_of_its_spin_eV": 0.09}, "structure": {"cell": {"a": 6.068, "b": 7.76, "c": 6.42, "beta": 94.41}, "sites": [["Ag", "2i", 0, 0.255, 0], ["Ca", "1g", 0.5, 0, 0.5], ["In", "1h", 0.5, 0.5, 0.5], ["Cl", "2m", 0.2323, 0, 0.1417], ["Cl", "2n", 0.2469, 0.5, 0.1545], ["Cl", "4o", 0.2678, 0.2689, 0.6458]], "relaxed_in": "r²SCAN+rVV10", "starting_structure": "a calculated one from the Alexandria database"}, "ground_state": {"method": "r²SCAN+rVV10", "program": "dft", "energy_above_hull_meV_per_atom": 37, "magnetic_order": "antiferromagnetic"}, "notes_on_the_results": {"notes": ["Electrons: 2.04 mₑ along b, 39.1 at 20° from the normal to the bc plane and 89 at 20° from c, with a harmonic mean of 5.68. Their density-of-states mass, with all bands and valleys, is 9.49 mₑ. At the edge's own wavevector, the next band of its spin lies 3.17 eV higher. Among the states within 0.1 eV of the edge, that vertical distance falls to about 2.34 eV.", "Holes: 2.50 mₑ along b, 5.17 at 5° from [101] and 65 at 2° from [10−1], with a harmonic mean of 4.92. Their density-of-states mass, with all bands and valleys, is 9.68 mₑ. At the edge's own wavevector, the next band of its spin lies 0.20 eV lower. Among the states within 0.1 eV of the edge, that vertical distance falls to about 0.09 eV.", "The gap of these bands, 0.25 eV, is well under HSE06's, 0.69, so their edges may be other states than the real ones, or have other shapes.", "The magnetic cell is twice as large as the crystal's primitive cell. That folds the bands, so the next band can be the same one, brought from another wavevector.", "The remaining notes are on the crystal's structure and ground state.", "The crystal's strongest bonds, judged by their lengths, formed layers before its relaxation, and now form a three-dimensional network.", "In r²SCAN+rVV10, a gap as narrow as this crystal's is often half the real one, or less."], "on_the_method": {"known_error": "We have no test on magnets or on bands as narrow as its electrons' and holes', whose masses depend strongly on the functional, and whose real carriers often hop as small polarons."}}, "run_times": {"this_property": ["r²SCAN+rVV10 single point with band energies, 6 runs (24 atoms, 160 k-points, spin-polarised): from 86 s (bands at 2 k-points) to 4.4 min (bands at 320 k-points) on 16 vCPUs (Intel Xeon), summing to 16 min.", "BoltzTraP2, band interpolation and Boltzmann transport (24 atoms, 10 bands, 485 irreducible k-points): 4 s on 4 vCPUs (Intel Xeon).", "Together these used 4.2 vCPU-hours."]}}